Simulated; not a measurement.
{"formula": "Co2Fe0.25Mn0.75Al", "space_group": "Fm-3m", "property": "random alloy", "of": {"alloy": "Co2Fe1-xMnxAl", "x": 0.75}, "method": {"name": "r²SCAN on a special quasirandom cell of 64 atoms, at 0 K and without the entropy of mixing", "program": "The DFT code, and icet 4.0 for the arrangement", "known_error": "We have no test on such alloys, and in our tests on eight alloys of two metals, the mixing energy missed the measured or fitted one by 17 meV per atom on average, and by 48 in Cu–Au."}, "notes": ["In our tests on metals, r²SCAN made strong magnets' moments 14% too large on average, and gave moments to many that have no magnetic order, which can also shift a mixing energy.", "The cell holds only 4 Fe atoms, so it is a rough stand-in for a random alloy.", "The distances are means over each shared site's 8 nearest atoms.", "r²SCAN puts the magnetic metals Cr, Fe and Co too low in energy beside many of their compounds, so one that has been made can seem unstable, most of all where that element is among its competing phases. In our tests, the formation energies of CoSb, Co₂P, Zr₂Co, HfCo₂, FeGe, FeSi and Cr₃Si lay about 0.1 to 0.2 eV per atom above measured ones, but those of Pt's alloys with Cr or Fe (CrPt₃, FePt, FePt₃ and Fe₃Pt) lay about as far below."], "structure": {"cell": {"a": 5.661}, "sites": [["Co", "8c", 0.25, 0.25, 0.25], [{"Fe": 0.25, "Mn": 0.75}, "4a", 0, 0, 0], ["Al", "4b", 0.5, 0.5, 0.5]], "relaxed_in": "r²SCAN", "starting_structure": "one between the relaxed Co2FeAl and Co2MnAl, both begun in the structure of Co2FeAl, which is a calculated one from the Materials Project"}, "values": {"mixing_energy_meV_per_atom": -1.6, "interaction_parameter_eV_per_shared_site": -0.034, "formation_energy_eV_per_atom": -0.367, "net_spin_moment_μB_per_atom": 1.1, "mean_sizes_of_spin_moments_in_atomic_spheres_μB": {"Co": 0.98, "Mn": 2.9, "Fe": 2.86, "Al": 0.1}, "density_g_per_cm3": 7.32, "volume_Å3_per_atom": 11.34, "volume_above_vegards_law_percent": 0.0, "mean_nearest_neighbour_distances_Å": {"Co–Fe": 2.44, "Co–Mn": 2.46}}, "ground_state": {"method": "r²SCAN", "program": "dft", "energy_above_hull_meV_per_atom": 4}, "notes_on_the_results": {"notes": ["Among measured and predicted phases the hull is of CoAl (Pm-3m), Co2FeAl (Fm-3m), MnCo2 (Cmmm) and Mn2Co (I4/mmm), and lies 6 meV per atom below the end members in this structure, from which the mixing energy is taken.", "The mixing energy takes the end members on their usual meshes, and would be −1.9 meV per atom with them on the cell's own k-points. In our tests on small cells of metals, the k-points left errors of up to 4 meV per atom in the mixing energy.", "The cell's spins were started in the ferromagnetic order that was found for Co2MnAl, but any on Fe as they lie in Co2FeAl. No other start was tried, so a lower state may exist, and a real alloy's spins may be disordered. The mixing energy is taken from each end member's own lowest state, which for Co2FeAl is ferromagnetic.", "The structure is the supercell's average, in Co2FeAl's symmetry, and the atoms lie up to 0.03 Å from its sites. A learned potential took the relaxation's first steps, and DFT finished it.", "The formation energy is relative to ferromagnetic fcc Co (lower in r²SCAN than its usual form), antiferromagnetic δ-Mn (lower in r²SCAN than its usual form), ferromagnetic bcc Fe and fcc Al."]}, "run_times": {"this_property": ["r²SCAN single point, 7 runs: from 4 s (4 atoms, 1,024 k-points, light settings) to 24 s (8 atoms, 512 k-points, spin-polarised, light settings) on 4 vCPUs (Intel Xeon), summing to 88 s.", "r²SCAN single point (16 atoms, 256 k-points, spin-polarised, light settings): 9 s on 16 vCPUs (Intel Xeon).", "r²SCAN relaxation (4 atoms, 9×9×9 k-mesh, spin-polarised, 7 steps): 15 s on 4 vCPUs (Intel Xeon).", "r²SCAN relaxation, 3 runs (spin-polarised): from 6 s (4 atoms, 17×17×17 k-mesh, 5 steps) to 11 s (8 atoms, 392 k-points, 7 steps) on 16 vCPUs (Intel Xeon), summing to 25 s.", "r²SCAN single point, 3 runs (spin-polarised, light settings): from 7 s (4 atoms, 1,024 k-points) to 5.5 min (8 atoms, 512 k-points) on 4 vCPUs, summing to 5.9 min.", "r²SCAN single point with band energies, 2 runs (4 atoms, 17×17×17 k-mesh, spin-polarised): 11 s (bands at 5 k-points) and 19 s (bands at 145 k-points) on 4 vCPUs (Intel Xeon).", "The learned potential PET-OMat, first guess at the structure, which DFT may not use (4 atoms): 7 s on 4 vCPUs (AMD EPYC).", "r²SCAN single point, 13 runs: from 5 s (4 atoms, 1,024 k-points, light settings) to 19 s (8 atoms, 864 k-points, spin-polarised) on 4 vCPUs (AMD EPYC), summing to 2.3 min.", "r²SCAN single point, 3 runs (spin-polarised): from 10 s (16 atoms, 256 k-points, light settings) to 7.5 min (64 atoms, 5×5×5 k-mesh) on 16 vCPUs (AMD EPYC), summing to 8.0 min.", "r²SCAN relaxation (4 atoms, 1,024 k-points, spin-polarised, 4 steps): 9 s on 4 vCPUs (AMD EPYC).", "r²SCAN relaxation, 8 runs (spin-polarised): from 7 s (8 atoms, 500 k-points, 6 steps) to 7.3 min (64 atoms, 4×4×4 k-mesh, 4 steps) on 16 vCPUs (AMD EPYC), summing to 8.6 min.", "r²SCAN single point with band energies, 2 runs (4 atoms, 17×17×17 k-mesh, spin-polarised): 15 s (bands at 5 k-points) and 18 s (bands at 145 k-points) on 4 vCPUs (AMD EPYC).", "The learned potential PET-OMat, relaxations of the shaken end members, with the choice of their supercell (64 atoms): 21 s on 4 vCPUs (AMD EPYC).", "icet and the learned potential PET-OMat, search for a special quasirandom structure, and its relaxation to start DFT from (64 atoms): 17 s on 4 vCPUs (AMD EPYC).", "Together these used 5.4 vCPU-hours.", "Its runs, timed or not, include those on its pure end members."]}}